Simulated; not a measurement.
{"formula": "GaAl3N4", "space_group": "Pm", "property": "surface energy and band edges", "of": {"face": "(0 1 1)", "terminations": ["Al2N2, with GaAlN2 at 0.90 Å beneath it as cut", "GaAlN2, with Al2N2 at 0.90 Å beneath it as cut"]}, "method": {"name": "r²SCAN on a slab, with HSE06 for the band edges that are marked so", "program": "dft", "known_error": "In our tests on ten faces, ionisation energies were on average 0.4 eV off in HSE06 and 0.8 in r²SCAN, and up to 1.1 and 1.7 too low (MgO), and seven faces' affinities 0.3 and 0.4 eV off on average, and up to 0.9 and 1.2; the surface energy is untested."}, "notes": ["The band edges are the crystal's own, and leave out the face's states in the gap, which either side may hold.", "The cut breaks 9.5 Al–N (1.89 to 1.90 Å) and 3.2 Ga–N (1.93 Å) bonds per nm², for the two new faces together.", "The slab's two sides differ, so its energy and stress are their means, and any pair of numbers is in the order of the terminations.", "The slab is bare and stoichiometric. A learned potential (PET-OMat) chose its cut and starting positions, from which r²SCAN relaxed it, with its middle held. A reconstruction may have been missed.", "The remaining notes are on the crystal's structure and ground state.", "The gap in r²SCAN is typically 20 to 30% too narrow, by our tests."], "caution": "Some of these results are doubtful; see the notes after them.", "values": {"mean_surface_energy_J_per_m2": 2.27, "ionisation_energy_eV": [6.16, 6.17], "electron_affinity_eV": [2.01, 2.03], "ionisation_energy_hse06_eV": [6.64, 6.61], "electron_affinity_hse06_eV": [1.71, 1.68], "filled_surface_states_above_valence_top_eV": 0.41, "empty_surface_states_below_conduction_bottom_eV": 0.85, "mean_tensile_surface_stress_averaged_over_directions_N_per_m": -1.7, "outer_atoms_move_out_from_slab_middle_A": [{"N": -0.02, "Al": -0.27}, {"Ga": -0.22, "N": -0.08, "Al": -0.26}]}, "structure": {"cell": {"a": 5.038, "b": 3.125, "c": 5.411, "beta": 90.04}, "sites": [["Ga", "1a", 0, 0, 0], ["Al", "1a", 0.4985, 0, 0.3346], ["Al", "1b", 0.4988, 0.5, 0.8313], ["Al", "1b", 0.9992, 0.5, 0.4989], ["N", "1a", 0.3888, 0, 0.9999], ["N", "1a", 0.8761, 0, 0.3403], ["N", "1b", 0.3768, 0.5, 0.4991], ["N", "1b", 0.8741, 0.5, 0.8255]], "relaxed_in": "r²SCAN", "starting_structure": "a calculated one from the Materials Project", "slab": {"atoms": 48, "thickness_A": 16.2, "surface_cell": {"a": 5.04, "b": 6.25, "gamma": 90.0}}}, "ground_state": {"method": "r²SCAN", "program": "dft", "energy_above_hull_meV_per_atom": 4, "magnetic_order": "none"}, "notes_on_the_results": {"notes": ["The surface stress isn't converged with thickness: a thinner slab gives -1.4 N/m."]}, "run_times": {"this_property": ["The learned potential PET-OMat, first guess at the structure, which DFT may not use (8 atoms): 9 s on 4 vCPUs (Intel Xeon).", "The learned potential PET-OMat, screening and relaxations of candidate slabs, 4 runs (at most 128 atoms): from 37 s (1 face) to 3.8 min (13 faces) on 16 vCPUs (AMD EPYC), summing to 6.6 min.", "r²SCAN single point, 13 runs: from 5 s (8 atoms, 140 k-points) to 45 s (24 atoms, 28 k-points, cell with vacuum) on 4 vCPUs, summing to 5.0 min.", "r²SCAN single point, 6 runs: from 15 s (8 atoms, 2,340 k-points) to 50 s (32 atoms, 180 k-points, cell with vacuum) on 16 vCPUs (AMD EPYC), summing to 2.4 min.", "r²SCAN relaxation in a fixed cell, 2 runs (cell with vacuum): 17 s (24 atoms, 24 k-points, 5 steps) and 24 s (32 atoms, 12 k-points, 4 steps) on 4 vCPUs.", "r²SCAN relaxation in a fixed cell, 4 runs (cell with vacuum): from 9 s (32 atoms, 12 k-points, 5 steps) to 23 s (48 atoms, 12 k-points, 5 steps) on 16 vCPUs (AMD EPYC), summing to 74 s.", "r²SCAN single point with band energies, 3 runs (cell with vacuum): from 44 s (48 atoms, 16 k-points, bands at 29 k-points) to 59 s (32 atoms, 28 k-points, bands at 37 k-points) on 16 vCPUs, summing to 2.6 min.", "r²SCAN single point with band energies, 2 runs (8 atoms, bands at 1 k-point): 5 s (105 k-points) and 6 s (72 k-points) on 4 vCPUs (AMD EPYC).", "HSE06 single point with band energies (8 atoms, 72 k-points, bands at 2 k-points): 9 s on 16 vCPUs (AMD EPYC).", "HSE06 single point, 3 runs (cell with vacuum): from 49 s (24 atoms, 12 k-points) to 2.2 min (32 atoms, 9 k-points) on 16 vCPUs (AMD EPYC), summing to 5.2 min.", "Together these used 5.3 vCPU-hours.", "These runs were for 4 cuts of its faces together."]}}